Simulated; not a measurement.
{"formula": "YbP", "space_group": "Fm-3m", "property": "relaxed structure and ground state", "method": {"name": "r²SCAN", "program": "dft", "spin_orbit_shift_from": {"band gap": "r²SCAN+SOC", "formation energy": "r²SCAN+SOC"}, "in_general": "The crystal is relaxed with density functional theory in a plane-wave PAW code, using r²SCAN, a meta-GGA functional, with spin. DFT starts from a learned potential's guess (PET-MAD or PET-OMat) where that lies near the starting structure, and from the starting structure too where the guess goes far. A few collinear magnetic orders are tried wherever a moment survives, and the relaxation keeps the starting symmetry unless such an order lowers it. All this is at 0 K, for perfectly ordered crystals, without zero-point energy, spin–orbit coupling, a Hubbard U or long-range dispersion forces.", "caveats": ["r²SCAN binds trivalent Yb too weakly, by about 0.6 eV for each Yb atom beyond its usual error, and divalent YbCl₂ by 0.4, in our tests against measurement. It also puts Yb's filled 4f levels too high, which narrows the gap of a compound of divalent Yb or closes it."]}, "notes": ["r²SCAN binds trivalent Yb too weakly, by about 0.6 eV for each Yb atom beyond its usual error, and divalent YbCl₂ by 0.4, in our tests against measurement. It also puts Yb's filled 4f levels too high, which narrows the gap of a compound of divalent Yb or closes it."], "caution": "Some of these results are doubtful; see the notes after them.", "values": {"volume_Å3_per_atom": 22.02, "density_g_per_cm3": 7.69, "formation_energy_eV_per_atom": -1.442, "cohesive_energy_eV_per_atom": 4.15, "band_gap_eV": 0.0, "formation_energy_with_spin_orbit_eV_per_atom": -1.506, "band_gap_with_spin_orbit_eV": 0.0, "magnetic_order": "ferromagnetic", "net_spin_moment_μB_per_formula_unit": 0.65, "largest_atomic_spin_moment_μB": 0.62}, "structure": {"cell": {"a": 5.606}, "sites": [["Yb", "4a", 0, 0, 0], ["P", "4b", 0.5, 0.5, 0.5]], "relaxed_in": "r²SCAN", "starting_structure": "a calculated one from the Materials Project", "before_relaxation": {"space_group": "Fm-3m", "cell": {"a": 5.8}, "sites": [["Yb", "4a", 0, 0, 0], ["P", "4b", 0.5, 0.5, 0.5]]}}, "notes_on_the_results": {"notes": ["Relaxed YbP: space group Fm-3m, 2 atoms in the primitive cell, 22.02 Å³ per atom, 7.69 g/cm³", "Neighbours: Yb has 6 P at 2.80 Å [YbP₆ octahedron]. P has 6 Yb at 2.80 Å. The shortest Yb–Yb distance is 3.96 Å.", "Formation energy: −1.442 eV per atom, from fcc Yb (space group Fm-3m) and black P (space group Cmce; measured enthalpies usually start from red P or else from white P, which lies higher).", "Magnetism: undecided, since no other order was obtained on this structure. The results here are for the one that reached it, which is ferromagnetic, with a net moment of 0.65 μB per formula unit (μ₀M = 0.171 T). The moments within atomic spheres, whose radii are about 0.4 of each atom's shortest bond and so grow with it, are Yb 0.62 and 0.52; P 0.04 μB.", "This is the lowest state found from four collinear starts. On the structure to which parallel spins first relaxed, rougher runs with fewer k-points give the states these energies in meV per Yb, by the share of Yb–Yb pairs that are opposed: parallel, −38; 2/3 at 3.96 Å, −31; parallel (0.4 μB on Yb), 0; no moments, +5.7. The lowest of them is this state.", "Parallel spins gain 38 meV per Yb by a distortion that changes the crystal's symmetry, to which an opposed start led. Much of that gain may come from another filling of the f orbitals, and not from the atoms' moves. No other order was obtained there, so none is compared with it.", "Band gap (r²SCAN): none, so it is a metal. The density of states at the Fermi level, averaged over about 0.1 eV, is 1.94 per eV per atom. Its spin polarisation is 73%, in favour of the minority spin.", "In r²SCAN it is a metal with spin–orbit coupling and without it. The coupling raises the density of states at the Fermi level by 0.07 per eV per atom, to 2.01.", "Spin moments in μB with the coupling (and without it, on the same k-mesh), started from the ground state's own along c: Yb 0.49 (0.52 to 0.62), net 0.53 (0.64) per formula unit. Orbital moments aren't counted.", "In r²SCAN the coupling lowers the formation energy by 0.064 eV per atom, to −1.506."]}, "run_times": {"this_calculation": ["r²SCAN single point, 7 runs: from 2 s (2 atoms, 11×11×11 k-mesh, light settings) to 1.9 min (4 atoms, 864 k-points, spin-polarised, light settings) on 4 vCPUs, summing to 3.3 min.", "r²SCAN relaxation, 2 runs (2 atoms, spin-polarised): 38 s (17×17×17 k-mesh, 4 steps) and 81 s (12×12×12 k-mesh, 5 steps) on 4 vCPUs.", "r²SCAN relaxation, 2 runs (4 atoms, 2,916 k-points, spin-polarised): 59 s (5 steps) and 2.1 min (4 steps) on 16 vCPUs (AMD EPYC).", "r²SCAN single point with band energies (4 atoms, 2,916 k-points, bands at 266 k-points, spin-polarised): 1.9 min on 16 vCPUs (AMD EPYC).", "r²SCAN single point with density of states (4 atoms, 1,728 k-points, spin-polarised): 49 s on 16 vCPUs (AMD EPYC).", "r²SCAN+SOC single point with density of states (4 atoms, 1,728 k-points): 29 min on 16 vCPUs (AMD EPYC).", "Together these used 9.7 vCPU-hours."]}}